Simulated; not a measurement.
{"formula": "C22H40N4", "space_group": "P-1", "property": "orbital make-up of the electronic states", "method": {"name": "r²SCAN+rVV10, with Löwdin's projections of the states", "program": "our DFT code", "known_error": "In our tests on 61 crystals, our DFT code and VASP agreed within 0.05 eV on a centre and 1 point on a share nine times in ten, but another choice of orbitals often changes a share by 10 to 60% of itself, and typically moves a centre by 0.1 eV, or by 0.3 for an early metal's d and 0.7 for a metal's p."}, "notes": ["Our DFT code projects the states on free atoms' orbitals, made orthogonal by Löwdin's method, and our own script averages over energy, so counts and shares are approximate.", "A shell's centre is the mean energy of the middle 80% of its filled states, over all its element's atoms, and its marks are the means around their 10% and 90% points. Its count includes its share of the bonds, so a formally empty shell has one too.", "Energies are from the valence-band top, and states are counted down to −12 eV. A shell may have gaps between its marks, so its centre is a mean and needn't be a level. Weight in a distant band can pull a mark far out, and the centre too.", "The shares of the highest filled and the lowest empty state are means over any states that are degenerate with them. Those within 0.3 eV can differ, since a flatter band nearby can outweigh that state.", "The rest of the states lies in shells that aren't named, such as most elements' outer s, or in no orbital, as between the atoms."], "caution": "Some of these results are doubtful; see the notes after them.", "structure": {"cell": {"a": 6.338, "b": 7.64, "c": 11.317, "alpha": 85.09, "beta": 76.1, "gamma": 73.85}, "sites": [["C", "2i", -0.0205, 0.3821, 0.2279], ["C", "2i", 0.0213, 0.8223, 0.3138], ["C", "2i", 0.0724, 0.9048, 0.1053], ["C", "2i", 0.1555, 0.9902, 0.8844], ["C", "2i", 0.1627, 0.7351, 0.4052], ["C", "2i", 0.1672, 0.3581, 0.1133], ["C", "2i", 0.2422, 0.4957, 0.7949], ["C", "2i", 0.2285, 0.8961, 0.9826], ["C", "2i", 0.3254, 0.8438, 0.416], ["C", "2i", 0.3846, 0.2278, 0.1339], ["C", "2i", 0.471, 0.7607, 0.5064], ["H", "2i", 0.0422, 0.7523, 0.7388], ["H", "2i", 0.068, 0.0359, 0.6597], ["H", "2i", 0.0294, 0.4384, 0.2996], ["H", "2i", 0.1113, 0.2466, 0.6821], ["H", "2i", 0.0511, 0.7238, 0.4945], ["H", "2i", 0.1144, 0.3063, 0.0409], ["H", "2i", 0.2248, 0.3602, 0.8273], ["H", "2i", 0.1969, 0.491, 0.0823], ["H", "2i", 0.2721, 0.9835, 0.7967], ["H", "2i", 0.2265, 0.9827, 0.4427], ["H", "2i", 0.2954, 0.5534, 0.8643], ["H", "2i", 0.2562, 0.5958, 0.3771], ["H", "2i", 0.3773, 0.4782, 0.7129], ["H", "2i", 0.3575, 0.0938, 0.1649], ["H", "2i", 0.3671, 0.7454, 0.5969], ["H", "2i", 0.4211, 0.3745, 0.5218], ["H", "2i", 0.4194, 0.1555, 0.4852], ["H", "2i", 0.4323, 0.8566, 0.3257], ["H", "2i", 0.4393, 0.2785, 0.2065], ["H", "2i", 0.472, 0.7355, 0.0563], ["N", "2i", 0.1616, 0.8159, 0.192], ["N", "2i", 0.4392, 0.7922, 0.976]], "relaxed_in": "r²SCAN+rVV10", "starting_structure": "a measured one from the Crystallography Open Database"}, "values": {"filled_shells": {"C 2p": {"electrons_per_atom": 2.9, "centre_eV": -5.26, "lower_mark_eV": -8.9, "upper_mark_eV": -2.8}, "H 1s": {"electrons_per_atom": 0.7, "centre_eV": -5.5, "lower_mark_eV": -10.3, "upper_mark_eV": -2.9}, "N 2p": {"electrons_per_atom": 3.6, "centre_eV": -4.48, "lower_mark_eV": -9.6, "upper_mark_eV": -0.5}}, "shares_within_0.3_eV_of_the_valence_band_top_percent": {"C 2p": 46, "N 2p": 46, "H 1s": 6, "the rest": 1}, "shares_within_0.3_eV_of_the_conduction_band_bottom_percent": {"N 2p": 50, "C 2p": 41, "H 1s": 7, "the rest": 3}, "shares_of_the_highest_filled_state_percent": {"N 2p": 47, "C 2p": 45, "H 1s": 6, "the rest": 1}, "shares_of_the_lowest_empty_state_percent": {"N 2p": 48, "C 2p": 41, "H 1s": 7, "the rest": 3}}, "ground_state": {"method": "r²SCAN+rVV10", "program": "our DFT code", "energy_above_hull_meV_per_atom": 94, "magnetic_order": "none"}, "notes_on_the_results": {"notes": ["What a shell has below the lowest energy that is counted, as in the 2s bands of N, O and F, is left out, so its count can be short. That limit may run through a band here, so the marks and centres of H 1s may depend on it.", "The remaining notes are on the crystal's structure and ground state.", "Its volume ends 8% smaller than in the measured structure from which it began. The calculation leaves out thermal and zero-point expansion.", "In our tests on crystals of molecules, so narrow a gap in r²SCAN+rVV10 was typically 25 to 40% narrower than HSE06's, which may itself be too narrow."]}, "run_times": {"this_property": ["Our DFT code, r²SCAN+rVV10 single point with density of states (66 atoms, 60 k-points, 400-point k-mesh for the density of states): 1.9 min on 16 vCPUs (AMD EPYC)."]}}